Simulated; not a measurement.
{"formula": "Ta2Si", "space_group": "I4/mcm", "property": "dilute substitutional solute", "of": {"solute": "Ga"}, "method": {"name": "r²SCAN supercell, relaxed in a fixed cell and corrected for its strain", "program": "dft", "known_error": "In pure non-magnetic metals, plain r²SCAN missed 22 measured heats of solution by 0.13 eV on average and up to 0.5, 32 changes of volume by 0.6 Å³ and up to 3.8, with transition metals' the worst, and 18 bindings with a vacancy by 0.07 eV and up to 0.2, and all three heats at saturation were 0.3 to 0.7 eV too high; no compound was checked."}, "notes": ["One atom of Ga took the place of one of Si or Ta in a supercell of 48 atoms that repeats every 10.1 Å, and the atoms were relaxed in the fixed cell. Each of two unlike sites was calculated.", "The values leave out spin–orbit coupling."], "values": {"replaces": "Si", "heat_of_solution_from_its_element_eV": -0.71, "chemical_potential_of_the_replaced_atom_for_that_heat_from_its_element_eV": -1.64, "heat_of_solution_at_saturation_eV": 0.33, "change_of_volume_Å3_per_solute_atom": 2.1}, "structure": {"cell": {"a": 6.169, "c": 5.048}, "sites": [["Ta", "8h", 0.1636, 0.6636, 0], ["Si", "4a", 0, 0, 0.25]], "relaxed_in": "r²SCAN", "starting_structure": "a calculated one from the Materials Project"}, "ground_state": {"method": "r²SCAN", "program": "dft", "energy_above_hull_meV_per_atom": 0, "magnetic_order": "none"}, "notes_on_the_results": {"notes": ["Its heat of solution on Si is −0.71 eV, counted from α-Ga (space group Cmce), so dissolving it gives off heat. That is for the growth of the host that favours the solute most, with a chemical potential, counted from the element at 0 K, of −1.64 eV for Si, in equilibrium with solid Ta₃Si from the Materials Project. The heat would be 1.76 eV on Ta, in the growth that favours each. So those differences needn't be site preferences. The Ga prefers the site of Si to that of Ta by 2.52 eV where the host is grown poorest in Si, and the site of Si to that of Ta by 2.37 eV where it is poorest in Ta. At saturation the heat on Si is 0.33 eV, with chemical potentials, counted from the elements at 0 K, of −1.04 eV for Ga and −1.64 eV for Si, in equilibrium with solid Ta₃Si from the Materials Project and solid Ta₅GaSi₂ (structure by analogy). That heat depends on how stable solid Ta₅GaSi₂ really is, for which only a predicted structure was used. The higher the heat at saturation, the less dissolves.", "With the Ga on Si, relaxing moves the nearest atoms: 2 Si by under 0.01 Å; 8 Ta by 0.03 Å outwards. The Ga stays on the site, and as nearest neighbours has 2 Si at 2.53 Å and 8 Ta at 2.66 Å. By the cell's stress and the host's bulk modulus, each atom of Ga would swell the crystal by 2.1 Å³, or 13% of a mean atom's volume. This state has no moments, and no run started with one on the solute.", "On Ta the Ga would change the volume by −1.5 Å³, and has 7 Ta at 2.67 to 3.11 Å and 4 Si at 2.71 Å.", "No site between the atoms was calculated. Each cell was relaxed again after the Ga had been pushed 0.3 Å off its place, so that no symmetry could hold it. That gained no more than 0.02 eV. A lower form may still have been missed. Zero-point motion and the entropy of vibrations are left out.", "The remaining notes are on the crystal's structure and ground state.", "Spin–orbit coupling takes the ground state's density of states at the Fermi level from 0.47 to 0.37 per eV per atom."]}, "run_times": {"this_property": ["Choice of a supercell: 4 s on 16 vCPUs (AMD EPYC).", "r²SCAN single point, 3 runs (6 atoms, 1,536 k-points): 10 to 14 s each on 4 vCPUs (AMD EPYC), summing to 37 s.", "r²SCAN single point, 4 runs (48 atoms): from 27 s (3×3×3 k-mesh, spin-polarised) to 68 s (192 k-points) on 16 vCPUs (AMD EPYC), summing to 3.1 min.", "r²SCAN relaxation in a fixed cell, 6 runs (48 atoms, 3×3×3 k-mesh): from 23 s to 50 s (both of those: 5 steps) on 16 vCPUs (AMD EPYC), summing to 3.2 min.", "Together these used 1.8 vCPU-hours.", "Its runs, timed or not, include those on the perfect crystal, but not any shared ones behind its elements' energies and its competing phases."]}}